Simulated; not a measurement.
{"fragment": "CH2CNH", "formula": "C2H3N", "face": "IrSi(011)", "about": "Part of a network of reactions for the thermal atomic layer deposition of IrSi on itself. The slab was cut from the crystal at rev-vdW-DF2's lattice (a = 5.556, b = 3.295, c = 6.265 Å), and is 7.4 Å thick, with its lowest 50% of atoms held and Si outermost. In rev-vdW-DF2 it had the lowest surface energy, by only 1 to 3%, of 38 endings of 9 low-index faces that aren't polar, each in its smallest cell, at chemical potentials midway between those of the film's equilibria with its two neighbouring solids. In rev-vdW-DF2's tests of this slab with Cl, CO and an adatom, a finer k-mesh than the energies' moved an energy of adsorption by up to 0.03 eV (1.6%), and more held layers by 0.07 eV (4.1%), where the percentages are of those energies' mean size.", "method": "Plane-wave PAW DFT. rev-vdW-DF2 made the structures and vibrations, from starts that learned potentials proposed, and r²SCAN+rVV10, optB88-vdW and RPBE are single points on those structures. optB88-vdW is close kin to rev-vdW-DF2, so their agreement shows little, and RPBE has no dispersion, so it binds large fragments too weakly. A star marks what is adsorbed. Each fragment is alone in its cell on a clean face, where a film that grows is crowded and rough. Energies are electronic, with no zero-point energy unless they say so. The slab is Ir48Si48, with its lowest 48 atoms held, in a cell of 1.57 nm² by 22.5 Å, with a dipole correction. Its k-mesh is 2×2 shifted for structures and 2×2 shifted for energies, which are extrapolated from a Gaussian smearing of 0.2 eV. Each energy had a search for lower electronic states. rev-vdW-DF2's also tested for a magnet, and the other methods have spin only where it found one. Free molecules and solids were relaxed in rev-vdW-DF2 too, in cells and meshes of their own, and each method has one cutoff for them and the slab. Atoms count as bonded within 1.22 times the sum of their covalent radii plus 0.1 Å, and hollows of different stacking aren't told apart. Wavenumbers are with the slab held still, so by the reduced mass the stretch of a bond to one of its atoms is too low, by up to about half where that atom is much the lighter.", "search": "The learned potential PET-MAD relaxed 48 starts, which were made by docking it at random sites. It then tried 32 changes to the lowest. Another learned potential relaxed 96 more starts. DFT relaxed 5 of the proposed structures.", "known_errors": ["Against 9 binding energies of H, O and small molecules on Ru, Rh and Ir, derived from measurements, the mean absolute error was 0.33 eV (29% of the mean size) in rev-vdW-DF2, 0.49 (43%) in r²SCAN+rVV10, 0.33 (29%) in optB88-vdW and 0.29 (25%) in RPBE. In rev-vdW-DF2, all of them were too strong. RPBE's error is mostly that of NH₃ and two alkanes, which it binds too weakly or not at all. In rev-vdW-DF2, 7 differences between them of over 0.2 eV (0.61 on average) were 25% off, and 100% had the right sign. So rev-vdW-DF2 missed our pass mark (0.2 eV and 25%, with differences under 50% off and 85% right in sign). Trends between faces are barely tested. No measured case had a halogen, a precursor or a large ligand, or was on Mo or a compound.", "A random 75 early fragments were searched again, about three times as hard and from another seed. In rev-vdW-DF2 that found a state over 0.1 eV lower (3% of a mean formation energy) in 6 of them, by at most 0.8 eV. The larger ones among them had had about 50 to 65 starts on PET-MAD, where later ones have 112."], "first_starts_that_became_something_else_on_PET-MAD": {"CH2CN* + H*": 5}, "adsorption_energy_eV": {"reaction": "CH2CNH(g) → CH2CNH*", "rev-vdW-DF2": -2.52, "r²SCAN+rVV10": -2.95, "optB88-vdW": -2.36, "RPBE": -1.64, "range": "1.31 eV, 55% of their mean size (0.59 eV without RPBE)", "signs": "agree"}, "formation_energy_eV": {"reaction": "2 CH4(g) + NH3(g) → CH2CNH* + 4 H2(g)", "rev-vdW-DF2": 1.78, "r²SCAN+rVV10": 1.82, "optB88-vdW": 1.87, "RPBE": 2.79, "range": "1.01 eV, 49% of their mean size (0.09 eV without RPBE)", "signs": "agree"}, "desorption": {"about": "Whole, by detailed balance with an ideal gas, assuming that every collision sticks with no barrier, on 15 sites a nm². It may react sooner. The adsorbate's atoms vibrate harmonically on a rigid slab, with imaginary modes and those under 50 cm⁻¹ raised to that, which understates the entropy of what is loosely bound.", "°C": [200, 300, 400], "rev-vdW-DF2_zero_point_change_on_adsorbing_eV": 0.12, "free_energy_of_adsorption_at_10_Pa_eV": {"rev-vdW-DF2": [-1.04, -0.75, -0.46], "r²SCAN+rVV10": [-1.48, -1.18, -0.89], "optB88-vdW": [-0.88, -0.59, -0.3], "RPBE": [-0.16, 0.14, 0.43]}, "log10_rate_constant_per_s": {"rev-vdW-DF2": [-7.0, -2.5, 0.6], "r²SCAN+rVV10": [-11.6, -6.3, -2.6], "optB88-vdW": [-5.3, -1.1, 1.8], "RPBE": [2.4, 5.3, 7.2], "range": [14.0, 11.6, 9.8], "range_without_RPBE": [6.3, 5.2, 4.4]}}, "in_rev-vdW-DF2": {"bonded": "C to 1 Si; C to 1 Ir and 2 Si; N to 1 Si", "bonds_to_the_slab_Å": {"C1–Si(s)": [2.03], "C4–Ir(s)": [2.04], "C4–Si(s)": [2.41, 2.42], "N5–Si(s)": [1.82]}, "own_bonds_Å": {"C1–H2": 1.1, "C1–H3": 1.1, "C1–C4": 1.46, "C4–N5": 1.34, "N5–H6": 1.03}, "bader_charge_e": -1.06, "bader_charges_e": {"C1": -0.49, "H2": 0.06, "H3": 0.02, "C4": 0.38, "N5": -1.42, "H6": 0.38}, "work_function_eV": {"clean": 4.95, "with_it": 4.49}, "d_band_centre_of_the_bonded_atoms_when_clean_eV": -2.08, "largest_move_of_a_slab_atom_Å": 0.19, "wavenumbers_cm-1": "179 203 286 405 467 517 649 667 741 950 984 1072 1256 1354 1408 2945 3019 3363", "poses_and_their_eV_above_it_on_the_structures_mesh": [["C to 1 Si; C to 1 Ir and 2 Si; N to 1 Si", 0.0], ["C to 1 Si; C to 1 Ir and 1 Si; N to 1 Si", 0.03], ["C to 1 Ir (×2); N to 1 Si", 0.08], ["C to 1 Ir (×2); N to 1 Si", 0.13], ["C to 1 Si; C to 1 Ir and 1 Si; N to 1 Si", 0.19]], "structure_Å": "C1 0.00 0.00 1.90; H2 1.05 0.33 1.93; H3 -0.52 0.16 2.85; C4 -0.24 -1.28 1.23; N5 -1.14 -2.16 1.68; H6 -1.54 -2.05 2.62; Si(s) -0.64 0.86 0.17; Ir(s) 0.04 -1.37 -0.79; Si(s) -1.92 -2.58 0.10"}, "run_times": ["a search for a fragment's poses with the learned potential PET-MAD (102 atoms): 214 s on 16 vCPUs (AMD EPYC).", "relaxations with a learned potential, and not DFT (102 atoms): 11 s on one shared H100.", "rev-vdW-DF2 relaxation of a slab, 6 runs (96 to 102 atoms): 55 to 126 s each on 16 vCPUs (AMD EPYC).", "rev-vdW-DF2 single point on a slab, with a search for lower electronic states, 4 runs (96 to 102 atoms): 24 to 241 s each on 16 vCPUs (AMD EPYC).", "r²SCAN+rVV10 single point on a slab, with a search for lower electronic states, 2 runs (96 to 102 atoms): 126 s each on 16 vCPUs (AMD EPYC).", "optB88-vdW single point on a slab, with a search for lower electronic states, 2 runs (96 to 102 atoms): 24 to 31 s each on 16 vCPUs (AMD EPYC).", "RPBE single point on a slab, with a search for lower electronic states, 2 runs (96 to 102 atoms): 22 to 34 s each on 16 vCPUs (AMD EPYC).", "rev-vdW-DF2 force constants of an adsorbate by finite differences in the DFT code (102 atoms): 587 s on 16 vCPUs (AMD EPYC)."]}